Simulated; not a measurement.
{"formula": "TiRu7O16", "space_group": "Immm", "property": "a calculation that gave no result", "of": {"calculation": "a search for hops in a learned potential", "settings": {"ion": "O", "by": "interstitial"}}, "method": {"name": "a search for hops in a learned potential, for the crystal as relaxed in r²SCAN", "program": "UPET 0.3.1, and the DFT code"}, "notes": ["The remaining notes are on the crystal's structure and ground state.", "Without a U, r²SCAN can turn an insulating oxide or halide with moments into a metal.", "r²SCAN can give a metal moments that are too large, or that the real one lacks, and can choose the wrong order."], "caution": "The crystal's structure or ground state is in some doubt; see the notes after the results.", "structure": {"cell": {"a": 6.401, "b": 6.406, "c": 12.325}, "sites": [["Ti", "2a", 0, 0, 0], ["Ru", "2c", 0.5, 0.5, 0], ["Ru", "4i", 0, 0, 0.2483], ["Ru", "4j", 0.5, 0, 0.126], ["Ru", "4j", 0.5, 0, 0.3744], ["O", "4e", 0.3061, 0, 0], ["O", "4f", 0.1958, 0.5, 0], ["O", "8l", 0, 0.1962, 0.374], ["O", "8l", 0, 0.1973, 0.1222], ["O", "8m", 0.3018, 0, 0.2499]], "relaxed_in": "r²SCAN", "starting_structure": "an ordered model of a disordered alloy, made by putting other elements into a structure from the Materials Project or the Crystallography Open Database and relaxing it with the learned potential PET-OMat"}, "ground_state": {"method": "r²SCAN", "program": "dft", "energy_above_hull_meV_per_atom": 22, "magnetic_order": "ferrimagnetic"}, "notes_on_the_results": {"notes": ["No barrier is given for interstitial O, since the search in the learned potential failed to reach the saddle of a hop that may decide the barrier. So DFT had no sound path to calculate. The search ran in the learned potential PET-OMat, in a supercell of 96 atoms that repeats every 9.1 Å, with the crystal's lattice held. The interstitial and its saddles were then relaxed again in a cell of 288 atoms (12.8 Å), whose energies are given. The interstitial can rest in several forms. Form A is at (0.22, 0.42, 0.46), with 1 Ru at 1.93 Å, 1 Ti at 2.02 Å and 1 O at 1.43 Å. Form B, which is 0.21 eV higher, is at (0.39, 0.27, 0.42), with 1 Ru at 2.02 Å, 1 Ti at 2.04 Å and 1 O at 1.44 Å. Form C, which is 0.24 eV higher, is at (0.20, 0.14, 0.13), with 2 Ru at 1.99 to 2.05 Å and 1 Ti at 2.05 Å. Form D, which is 0.28 eV higher, is a pair of O atoms 2.09 Å apart that share one O4 site. Form E, which is 0.39 eV higher, is a pair of O atoms 2.08 Å apart that share one O2 site. Form F, which is 0.46 eV higher, is at (0.19, 0.27, 0.45), with 2 Ru at 1.97 to 2.02 Å and 1 Ti at 2.30 Å. Form H, which is 0.56 eV higher, is at (0.08, 0.22, 0.34), with 2 Ru at 1.93 to 2.10 Å and 1 O at 1.42 Å. Form G is 0.50 eV higher. Energies are counted from the interstitial's lowest form. The interstitial's lowest hops are one from form A to form A, of 0.74 Å, with its saddle at 0.37 eV; one from form D to form D, in which the interstitial only turns in place, 2 atoms moving by 1.15 and 1.15 Å, at 0.52 eV; one from form D to form E, in which 3 atoms move, but not in step, by 0.90, 0.89 and 0.77 Å, at 0.53 eV; one from form F to form F, in which 2 atoms move, but not in step, by 1.61 and 1.61 Å, at 0.54 eV; one from form B to form D, of 0.77 Å, at 0.55 eV. Of 80 candidate hops, 18 were followed to a saddle. As the potential relaxes them, without DFT, the hops that it followed to a saddle cross the crystal along b at 0.59 eV, which is at best an upper limit. That figure doesn't count as a value. Halfway along, and roughly relaxed by the potential in the smaller cell, 2 hops whose saddles weren't reached lie at 0.00 eV and 0.42 eV. The search broke down there, so that is no result. One of their bands had its highest image at 9.39 eV when given up, which is no result either. Every barrier, place, length and energy here, but the perfect crystal's, comes from structures that the learned potential relaxed and DFT didn't. Fixed settings of the search for hops, unless a run says otherwise: BFGS relaxes the defect's forms to 0.015 eV/Å or for 150 steps, whichever comes first. Each hop is first relaxed halfway along, in up to 5 of the roomiest ways past the atoms in between. Only hops that may bear on a barrier, and a few more, get a band, by one of those ways. Another way gets one only if its middle lies below that band's top, so a lower way can be missed. A band starts with 5 to 9 images between its ends, and has springs of 1 eV/Å² and the improved tangent. FIRE moves it to 0.3 eV/Å or for 25 steps, and then, with its top image climbing and looser limits for the others, to 0.04 eV/Å or for 80 steps. A band that passes a resting place is split there. A top image that hasn't settled is then moved on its own, by BFGS. A hop is given up if its ends relax to other places, if over 0.12 eV/Å is left on its top image, or if an atom jumps over 2.2 Å between images. In a larger cell BFGS relaxes each form and saddle to 0.01 eV/Å or for 110 steps, with a saddle kept from moving along its band. Any band still running 120 minutes into the search is stopped, and so is any relaxation at 180 minutes. Within one search, any second potential only recalculates the energies, with no atom moved, and its figures aren't given here.", "The remaining notes are on the crystal's structure and ground state.", "The ground state leaves out spin–orbit coupling, which is strong on Ru, and can change or remove the moments, and with them the order and any gap."]}, "run_times": {"this_calculation": ["The learned potential PET-OMat, relaxations and nudged elastic bands for an interstitial's hops, then single points of the smaller cell in MACE-MPA-0 (97 atoms, at least 18 paths, minima and saddles relaxed again with 289 atoms): 1.8 h on 16 vCPUs (AMD EPYC)."]}}